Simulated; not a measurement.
{"formula": "SrCrO4", "space_group": "P2_1/c", "property": "the gap in a hybrid made for molecules, with unscreened exchange at long range", "method": {"name": "a long-range corrected hybrid, starting from the crystal as relaxed in r²SCAN", "program": "dft", "settings": {"hybrid": "LC-wPBE"}, "run_in": "LC-ωPBE", "as_run": ["The DFT code calculated the crystal as relaxed in r²SCAN, with no atom moved, in LC-ωPBE, which has no exact exchange at short range and 100% at long range, on PBE."], "in_general": "CAM-B3LYP (Yanai et al., 2004) and LC-ωPBE (Vydrov and Scuseria, 2006) lack a crystal's screening. Spin–orbit coupling and zero-point motion are left out. Allowing for those, in our tests CAM-B3LYP's gaps were 1 to 3 eV too wide in semiconductors and main-group oxides, and LC-ωPBE's 4 to 5, reaching 5 and 7 with partly filled d shells. CAM-B3LYP was within about 1 eV in alkali halides and alkaline-earth fluorides. The DFT code gives the levels and the moments. Our own scripts find the band edges, taking levels between the k-mesh's points from a like hybrid of shorter range."}, "notes": ["The DFT code calculated the crystal as relaxed in r²SCAN, with no atom moved, in LC-ωPBE, which has no exact exchange at short range and 100% at long range, on PBE."], "values": {"band_gap_by_LC-ωPBE_in_eV": 9.81}, "structure": {"cell": {"a": 6.734, "b": 7.392, "c": 8.595, "beta": 126.57}, "sites": [["Sr", "4e", 0.1709, 0.1578, 0.2731], ["Cr", "4e", 0.3119, 0.6652, 0.1971], ["O", "4e", 0.1199, 0.6618, 0.6197], ["O", "4e", 0.2003, 0.5046, 0.2568], ["O", "4e", 0.33, 0.6019, 0.0238], ["O", "4e", 0.4071, 0.2202, 0.1217]], "relaxed_in": "r²SCAN", "starting_structure": "a measured one from the Crystallography Open Database"}, "notes_on_the_results": {"notes": ["Band gap (LC-ωPBE): 9.81 eV, indirect, from the zone-boundary point k = (0.5, 0, 0) to a point near k = (0.25, 0.19, 0.17). At their nearest, the two edges' k-points lie 0.28 Å⁻¹ apart. The least direct gap is 9.85 eV, at a point near k = (0.5, 0.09, 0). r²SCAN's own gap is 3.12 eV, from the zone-boundary point k = (0.5, 0, 0) to a point near k = (0.1, 0.17, 0.13), and its least direct gap is 3.15 eV. Here k is in the reciprocal axes of the conventional cell."]}, "run_times": {"this_calculation": ["LC-ωPBE single point (24 atoms, 20 k-points): 89 s on 16 vCPUs (AMD EPYC).", "The DFT code, double-range-separated hybrid single point with band energies (24 atoms, 20 k-points, bands at 10 k-points): 2.7 min on 16 vCPUs (AMD EPYC).", "Together these used 67 vCPU-minutes."]}}